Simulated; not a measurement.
{"formula": "C11H14N4O5", "space_group": "P-1", "property": "relaxed structure and formation energy", "method": {"name": "r²SCAN+rVV10", "program": "dft", "known_error": "On molecular and organic crystals with hydrogen in our tests, none with a Hubbard U, it put 14 formation energies 0.1 eV per atom below their measured enthalpies, and made volumes 5% too small, on average. Its competing phases and elements may have used any of our builds. Put on one zero, their energies agreed within 0.13 meV per atom in nine of ten, but about one magnetic run in fifty ended in another state."}, "notes": ["The hull is built from a list of measured and predicted phases of these elements, in the same method. Most of those were relaxed by a learned potential and then loosely by DFT, which in a few left the potential's cell as it was.", "The formation energy leaves out zero-point energy, which matters with so much hydrogen, and in our tests those of compounds rich in N–H bonds lay 0.06 to 0.19 eV per atom below their measured enthalpies.", "The cohesive energy is relative to free atoms, and not to free molecules.", "An organic compound can lie far above the hull and still keep, since its bonds change only over high barriers.", "The groups are judged by their atoms' distances, and leave out bonds to metals.", "A label such as C1 counts that element's sites, in the structure's order.", "The formation energy is relative to graphite, H₂ molecules, O₂ molecules and N₂ molecules.", "Our list of phases has no other structure of this formula, so none was compared.", "In a crystal of molecules, the gap in r²SCAN+rVV10 was typically 35 to 45% narrower than by G₀W₀ in our tests."], "caution": "Some of these results are doubtful; see the notes after them.", "values": {"formation_energy_eV_per_atom": -0.422, "energy_above_hull_meV_per_atom": 147, "cohesive_energy_eV_per_atom": 4.86, "band_gap_eV": 3.45, "gap_is_direct": false, "least_direct_gap_eV": 3.52, "density_g_per_cm3": 1.63, "volume_Å3_per_atom": 8.44, "magnetic_order": "none", "covalent_groups_of_non_metals_per_formula_unit": {"C11H12N4O4": 1, "H2O": 1}, "dimensions_of_bonding": 0, "is_polar": false, "nearest_neighbours_Å": {"H–O": 0.97, "H–N": 1.03, "C–H": 1.08, "C–O": 1.23, "C–C": 1.36, "C–N": 1.36}, "neighbours": {"C1 and C5": "1 H at 1.08 Å, 1 C at 1.36 Å and 1 N at 1.36 Å (C–C–N 123°)", "C2 and C11": "1 O at 1.23 Å and 2 N at 1.37 to 1.38 Å", "C3 and C6": "3 C at 1.36 to 1.51 Å", "C4": "2 H at 1.10 Å (106° apart) and 2 C at 1.49 and 1.51 Å (C–C–C 111°)", "C7 and C8": "3 H at 1.08 to 1.09 Å and 1 N at 1.46 Å", "C9 and C10": "1 O at 1.23 to 1.25 Å, 1 N at 1.37 to 1.38 Å and 1 C at 1.44 Å", "H1, H2, H3, H4, H5, H6, H7, H8, H10 and H11": "1 C at 1.08 to 1.10 Å", "H9 and H12": "1 N at 1.03 to 1.04 Å, facing 1 O at 1.76 to 1.90 Å (N–H···O 170 to 171°)", "H13 and H14": "1 O at 0.97 to 0.98 Å, facing 1 O at 1.79 to 1.82 Å (O–H···O 168 to 170°)", "O1, O2, O3 and O5": "1 C at 1.23 to 1.25 Å", "O4": "2 H at 0.97 and 0.98 Å (104° apart)", "N1 and N2": "3 C at 1.36 to 1.46 Å", "N3 and N4": "1 H at 1.03 to 1.04 Å and 2 C at 1.37 to 1.38 Å (C–N–C 127°)"}, "lowest_mixture_of_other_formulas": [{"formula": "NH4CH2O2N", "space_group": "Ibam", "share_of_atoms": 0.485, "formation_energy_eV_per_atom": -0.731, "structure_is_from": "the Materials Project"}, {"formula": "C", "share_of_atoms": 0.265}, {"formula": "(NH4)2CO3·H2O", "space_group": "Pnma", "share_of_atoms": 0.25, "formation_energy_eV_per_atom": -0.855, "structure_is_from": "OQMD"}], "energy_above_that_mixture_meV_per_atom": 147}, "structure": {"cell": {"a": 8.016, "b": 8.234, "c": 10.452, "alpha": 103.13, "beta": 88.82, "gamma": 120.71}, "sites": [["C", "2i", 0.0669, 0.3392, 0.4007], ["C", "2i", 0.0682, 0.8286, 0.43], ["C", "2i", 0.1091, 0.7082, 0.6541], ["C", "2i", 0.1357, 0.6737, 0.7844], ["C", "2i", 0.1829, 0.0066, 0.8815], ["C", "2i", 0.1969, 0.8539, 0.8951], ["C", "2i", 0.2234, 0.3301, 0.9581], ["C", "2i", 0.2842, 0.3325, 0.5562], ["C", "2i", 0.2764, 0.8662, 0.0216], ["C", "2i", 0.2787, 0.8191, 0.5921], ["C", "2i", 0.3209, 0.1918, 0.1032], ["H", "2i", 0.001, 0.549, 0.8025], ["H", "2i", 0.1156, 0.2729, 0.873], ["H", "2i", 0.2003, 0.4211, 0.3581], ["H", "2i", 0.125, 0.0092, 0.7897], ["H", "2i", 0.1793, 0.3928, 0.0449], ["H", "2i", 0.2694, 0.2486, 0.6266], ["H", "2i", 0.2484, 0.636, 0.7851], ["H", "2i", 0.3744, 0.4876, 0.6047], ["H", "2i", 0.363, 0.9561, 0.4387], ["H", "2i", 0.3632, 0.4437, 0.9375], ["H", "2i", 0.3509, 0.2931, 0.4724], ["H", "2i", 0.3963, 0.0556, 0.208], ["H", "2i", 0.4027, 0.7431, 0.1983], ["H", "2i", 0.4344, 0.5903, 0.2343], ["O", "2i", 0.055, 0.8898, 0.3364], ["O", "2i", 0.2976, 0.7378, 0.0465], ["O", "2i", 0.3791, 0.3393, 0.1942], ["O", "2i", 0.4568, 0.7203, 0.2703], ["O", "2i", 0.4482, 0.8694, 0.6306], ["N", "2i", 0.0904, 0.2851, 0.5095], ["N", "2i", 0.239, 0.1697, 0.9814], ["N", "2i", 0.2443, 0.8692, 0.4832], ["N", "2i", 0.3325, 0.0368, 0.1175]], "relaxed_in": "r²SCAN+rVV10", "before_relaxation": {"source": "a measured one from the Crystallography Open Database", "space_group": "P-1", "cell": {"a": 7.696, "b": 8.356, "c": 10.801, "alpha": 101.54, "beta": 90.19, "gamma": 112.92}, "sites": [["C", "2i", 0.0364, 0.3104, 0.3915], ["C", "2i", 0.0635, 0.8251, 0.4329], ["C", "2i", 0.1382, 0.7491, 0.666], ["C", "2i", 0.1745, 0.7219, 0.7952], ["C", "2i", 0.1949, 0.032, 0.8837], ["C", "2i", 0.214, 0.8849, 0.8996], ["C", "2i", 0.2199, 0.3414, 0.9506], ["C", "2i", 0.2733, 0.3441, 0.5588], ["C", "2i", 0.282, 0.8841, 0.0236], ["C", "2i", 0.2944, 0.8494, 0.6024], ["C", "2i", 0.3089, 0.1923, 0.0967], ["H", "2i", 0.0651, 0.6241, 0.8129], ["H", "2i", 0.1361, 0.3078, 0.8752], ["H", "2i", 0.1371, 0.378, 0.3515], ["H", "2i", 0.1503, 0.0328, 0.8037], ["H", "2i", 0.1698, 0.395, 0.0207], ["H", "2i", 0.2805, 0.2792, 0.6212], ["H", "2i", 0.2819, 0.6885, 0.7952], ["H", "2i", 0.3168, 0.4684, 0.5979], ["H", "2i", 0.3344, 0.9451, 0.4526], ["H", "2i", 0.3424, 0.4252, 0.9382], ["H", "2i", 0.3515, 0.328, 0.4924], ["H", "2i", 0.3596, 0.0395, 0.1894], ["H", "2i", 0.374, 0.715, 0.212], ["H", "2i", 0.385, 0.56, 0.236], ["O", "2i", 0.0348, 0.8658, 0.335], ["O", "2i", 0.3074, 0.7581, 0.0511], ["O", "2i", 0.3563, 0.3251, 0.1826], ["O", "2i", 0.3842, 0.6673, 0.2789], ["O", "2i", 0.4636, 0.9061, 0.6407], ["N", "2i", 0.0766, 0.2783, 0.5052], ["N", "2i", 0.2371, 0.1822, 0.978], ["N", "2i", 0.2433, 0.8819, 0.4907], ["N", "2i", 0.3222, 0.039, 0.1142]]}}, "measured": ["Measured at 150 K: a = 7.696 Å, b = 8.356 Å, c = 10.801 Å, α = 101.54°, β = 90.19° and γ = 112.92° (Das et al., Dalton Transactions, 2009; COD 7002633). The relaxed volume is 8.1% smaller. In the measured cell, the relaxed fractional coordinates put the farthest atom 0.62 Å from its measured place."], "notes_on_the_results": {"notes": ["DFT reaches this structure both by itself and after a learned potential has taken the relaxation's first steps. No distortion of lower symmetry was looked for, except any that an order of spins or orbitals brings, so the crystal may be unstable against one.", "The crystal's relaxation moved far from the starting structure.", "Its volume ends 8% smaller than in the measured structure from which it began. The calculation leaves out thermal and zero-point expansion.", "The strongest bonds, judged by their lengths, form separate C₁₁H₁₂O₄N₄ and H₂O groups, and the shortest contact between those is H–O at 1.76 Å. That joins two of one kind of part, and not parts of different kinds. Between atoms other than H it is O–O at 2.75 Å.", "No moments survive from a start with parallel spins.", "The band gap is indirect, from a point near k = (−0.29, 0.07, 0.5) to the zone-boundary point k = (0.5, −0.5, 0). The least direct gap lies at a point near k = (−0.39, 0.32, 0.4). Here k is in the reciprocal axes of the conventional cell."]}, "run_times": {"relaxation_and_ground_state": ["The learned potential PET-MAD, first guess at the structure, which DFT may not use (68 atoms): 71 s on 4 vCPUs (AMD EPYC).", "r²SCAN+rVV10 single point, 2 runs (68 atoms, 18 k-points, spin-polarised): 20 s each on 16 vCPUs (Intel Xeon).", "r²SCAN+rVV10 relaxation, 5 runs (68 atoms): from 14 s (18 k-points, 2 steps) to 76 s (18 k-points, 18 steps) on 16 vCPUs (Intel Xeon), summing to 3.4 min.", "r²SCAN+rVV10 single point with band energies, 3 runs (68 atoms, 18 k-points): from 42 s (bands at 97 k-points) to 54 s (bands at 75 k-points) on 16 vCPUs (Intel Xeon), summing to 2.4 min.", "Together these used 1.8 vCPU-hours."]}}